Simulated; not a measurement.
{"formula": "MnSiO3", "space_group": "Cmme", "property": "the elastic constants, and the bulk, shear and Young's moduli", "method": {"name": "small strains, starting from the crystal as relaxed in revPBE", "program": "our DFT code", "run_in": "revPBE", "as_run": ["Our DFT code strained the relaxed crystal, in revPBE."], "by_quantity": ["bulk modulus: revPBE, Hill's mean"], "in_general": "The cell is strained slightly along each independent direction, its atoms are relaxed, and the elastic constants are read from the stresses, in the ground state's own method and magnetic order. The moduli are Hill's means for a dense polycrystal at 0 K. They say how a perfect crystal gives at first, and nothing of when it yields or breaks. Our DFT code, VASP or ABINIT gives the forces and stresses, and our own scripts fit the constants to them. Outside our DFT code they also relax the atoms, and they correct VASP's stress for its cutoff."}, "notes": ["Our DFT code strained the relaxed crystal, in revPBE."], "values": {"bulk_modulus_in_GPa": 113, "shear_modulus_in_GPa": 25, "Young's_modulus_in_GPa": 69}, "structure": {"cell": {"a": 5.472, "b": 9.801, "c": 5.732}, "sites": [["Mn", "4a", 0.25, 0, 0], ["Si", "4g", 0, 0.25, 0.3409], ["O", "4f", 0.25, 0.25, 0.5], ["O", "8m", 0, 0.1117, 0.1796]], "relaxed_in": "revPBE", "starting_structure": "a measured one from the Crystallography Open Database"}, "notes_on_the_results": {"notes": ["Elastic constants in GPa (atoms relaxed under strains of about 1%, x along a and y in the plane of a and b): C₁₁ = 217, C₁₂ = 87.7, C₁₃ = 104, C₂₂ = 122, C₂₃ = 98.4, C₃₃ = 126, C₄₄ = 31.9, C₅₅ = 32.0, C₆₆ = 15.7.", "A polycrystal, by Hill's mean: bulk modulus 113 GPa, shear modulus 24.6 GPa, Young's modulus 68.8 GPa, Poisson's ratio 0.40."]}, "run_times": {"this_calculation": ["Our DFT code, revPBE relaxation in a fixed cell for the elastic constants, 7 runs (40 atoms, 36 k-points, spin-polarised): from 58 s (1 step) to 4.8 min (5 steps) on 16 vCPUs, summing to 14 min."]}}